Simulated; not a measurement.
{"formula": "Ti3CoTe", "space_group": "P2_1/m", "property": "relaxed structure and formation energy", "method": {"name": "r²SCAN", "program": "dft", "known_error": "On magnetic metals in our tests, it missed measured formation enthalpies by 0.08 eV per atom and volumes by 2% on average. Its competing phases and elements may have used any of our builds. Put on one zero, their energies agreed within 0.13 meV per atom in nine of ten, but about one magnetic run in fifty ended in another state."}, "notes": ["A learned potential took the relaxation's first steps, and DFT finished it. No distortion of lower symmetry was looked for, except any that an order of spins or orbitals brings, so the crystal may be unstable against one.", "The values with spin–orbit coupling rest on a further run, with no atom moved and the spins started along c. All the others leave it out.", "The hull is built from a list of measured and predicted phases of these elements, in the same method. Most of those were relaxed by a learned potential and then loosely by DFT, which in a few left the potential's cell as it was.", "In our tests the cohesive energies of 22 transition metals missed by 0.4 eV per atom on average, and a compound carries its elements' errors in proportion.", "The states at the Fermi level are averaged over about 0.1 eV.", "A label such as Ti1 counts that element's sites, in the structure's order.", "Our list of phases has no other structure of this formula, so none was compared."], "caution": "Some of these results are doubtful; see the notes after them.", "structure": {"cell": {"a": 7.041, "b": 3.753, "c": 7.136, "beta": 114.65}, "sites": [["Ti", "2e", 0.0241, 0.25, 0.2113], ["Ti", "2e", 0.3254, 0.25, 0.9145], ["Ti", "2e", 0.6877, 0.25, 0.408], ["Co", "2e", 0.0843, 0.25, 0.5948], ["Te", "2e", 0.6719, 0.25, 0.7993]], "relaxed_in": "r²SCAN", "before_relaxation": {"source": "a calculated one from the Alexandria database", "space_group": "P2_1/m", "cell": {"a": 7.043, "b": 3.722, "c": 7.188, "beta": 114.05}, "sites": [["Ti", "2e", 0.0218, 0.25, 0.2094], ["Ti", "2e", 0.3261, 0.25, 0.9161], ["Ti", "2e", 0.6794, 0.25, 0.4068], ["Co", "2e", 0.0856, 0.25, 0.5939], ["Te", "2e", 0.6731, 0.25, 0.7996]]}}, "values": {"formation_energy_eV_per_atom": -0.393, "energy_above_hull_meV_per_atom": 125, "cohesive_energy_eV_per_atom": 4.6, "band_gap_eV": 0.0, "states_at_fermi_level_per_eV_per_atom": 0.61, "unenhanced_sommerfeld_coefficient_mJ_per_K2_per_mol_of_atoms": 1.45, "density_g_per_cm3": 6.4, "volume_Å3_per_atom": 17.14, "magnetic_order": "ferromagnetic", "kind_of_order_is_decided_in_this_method": false, "net_moment_μB_per_formula_unit": 0.54, "formation_energy_with_spin_orbit_eV_per_atom": -0.389, "band_gap_with_spin_orbit_eV": 0.0, "states_at_fermi_level_with_spin_orbit_per_eV_per_atom": 0.62, "dimensions_of_bonding": 3, "is_polar": false, "nearest_neighbours_Å": {"Ti–Co": 2.2, "Ti–Te": 2.77}, "neighbours": {"Ti1": "3 Co (1 at 2.59 and 2 at 2.63 Å), 3 Te (2 at 2.87 and 1 at 2.95 Å) and 7 Ti at 2.92 to 3.45 Å", "Ti2": "1 Co at 2.20 Å, 3 Te (2 at 2.77 and 1 at 2.88 Å) and 7 Ti (4 at 2.92, 2 at 2.94 and 1 at 3.38 Å)", "Ti3": "3 Co (2 at 2.47 and 1 at 2.54 Å), 3 Te (1 at 2.84 and 2 at 3.00 Å) and 6 Ti at 2.94 to 3.38 Å", "Co": "7 Ti (1 at 2.20 and 6 at 2.47 to 2.63 Å) and 2 Co at 2.33 Å", "Te": "9 Ti at 2.77 to 3.00 Å"}, "lowest_mixture_of_other_formulas": [{"formula": "Ti5Te4", "space_group": "I4/m", "share_of_atoms": 0.45, "formation_energy_eV_per_atom": -0.788, "structure_is_from": "the Materials Project"}, {"formula": "TiCo", "space_group": "Pm-3m", "share_of_atoms": 0.4, "formation_energy_eV_per_atom": -0.408, "structure_is_from": "the Materials Project"}, {"formula": "Ti", "share_of_atoms": 0.15}], "energy_above_that_mixture_meV_per_atom": 125}, "notes_on_the_results": {"notes": ["Through its 3 Te, each Ti shares edges with 4 Ti, and corners with 16 Ti (Ti–Te–Ti 60 to 152°). That count leaves out Co.", "The formation energy is relative to ω-Ti (lower in r²SCAN than its usual form), ferromagnetic fcc Co (lower in r²SCAN than its usual form) and trigonal Te.", "The magnetic order is undecided, since the lowest states are too close to rank with confidence. DFT often gives a metal weak moments that the real one lacks, so this one's may not be real."]}, "run_times": {"relaxation_and_ground_state": ["The learned potential PET-OMat, first guess at the structure, which DFT may not use (10 atoms): 8 s on 4 vCPUs (Intel Xeon).", "r²SCAN single point, 2 runs (10 atoms): 12 s (180 k-points, light settings) and 19 s (54 k-points, spin-polarised) on 4 vCPUs (AMD EPYC).", "r²SCAN single point, 18 runs (spin-polarised): from 7 s (10 atoms, 240 k-points, light settings) to 58 s (20 atoms, 120 k-points, light settings) on 16 vCPUs (AMD EPYC), summing to 6.9 min.", "r²SCAN relaxation, 2 runs (spin-polarised): 31 s (10 atoms, 240 k-points, 6 steps) and 86 s (20 atoms, 280 k-points, 5 steps) on 16 vCPUs.", "r²SCAN single point, 5 runs (spin-polarised, light settings): from 49 s (20 atoms, 100 k-points) to 2.3 min (40 atoms, 60 k-points) on 16 vCPUs, summing to 6.7 min.", "r²SCAN single point with band energies (10 atoms, 560 k-points, bands at 326 k-points, spin-polarised): 42 s on 16 vCPUs (AMD EPYC).", "r²SCAN single point with density of states (10 atoms, 128 k-points, 1,024-point k-mesh for the density of states, spin-polarised): 18 s on 16 vCPUs (AMD EPYC).", "r²SCAN+SOC single point with density of states (10 atoms, 128 k-points, 1,024-point k-mesh for the density of states): 67 s on 16 vCPUs (AMD EPYC).", "Together these used 4.8 vCPU-hours."]}}